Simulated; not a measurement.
{"material": "amorphous Si₀.₆Sc₀.₄O₁.₈ on 4H-SiC", "family": "amorphous insulators on GaN and silicon carbide", "design": {"channel": "4H-SiC", "host": "Si", "guest": "Sc", "share": 0.4, "nitrogen": 0}, "what": "one periodic stack of amorphous Si₀.₆Sc₀.₄O₁.₈ and 4H-SiC(0001), with two interfaces", "formula": "Sc14C120H24O75Si141", "method": "Quenched from the melt with the learned potential PET-MAD, and partly relaxed in r²SCAN with the channel's inner planes held. The barriers use this stack's line-up, HSE06 edges for the channel, and dielectric-dependent PBE0 edges for the vibrating glass. The channel is two mirrored halves, whose backs are capped with hydrogen and face each other across a gap.", "check_against_measurements": {"summary": "Barriers for holes were compared with 18 photoemission values from three groups, mostly of simple oxides on GaN. A change of insulator within one group's values was 0.63 eV off, against 1.03 eV for predicting no change, but among the metal oxides alone it was hardly better than predicting no change. Barriers for electrons failed the same check (1.6 eV off, no better than no change), and oxynitrides, the interface's own dipole and the other properties are unchecked.", "properties": {"barrier for holes": {"bar": "missed, with an error in a change of 0.63 eV, where 0.5 was allowed and predicting no change gives 1.03", "least_change_taken_as_resolved": "0.65 eV"}}, "failed": {"barrier for electrons": "an error in a change of 1.63 eV, against a bar of 0.50 and 1.60 for predicting no change"}}, "caveats": ["The hybrid's gaps of these glasses can miss those of real films by about 2 eV either way. Silica's is 9.9 eV against a measured 8.9 (Afanas'ev and Stesmans, 2000), and MgO's barriers on GaN are 2.3 eV for holes and 0.1 for electrons, against a measured 1.2 and 2.8 (Supardan and colleagues, 2019)."], "caution": "Some of these results are doubtful; see the notes after them.", "against_photoemission": "This very pair wasn't compared. In the check's SiO₂ on 4H-SiC, the insulator's conduction edge over the channel's valence edge is 0.13 eV above one group's measured value, and the barrier for holes is 0.88 eV above one group's measured value. This design may miss by another amount.", "quench_ps": 13.8, "barriers_ev": {"electrons": 2.142, "holes": 2.573}, "r2scan_gap_at_one_k_point_ev": 3.101, "largest_force_left_ev_angstrom": 0.048, "structure_from_learned_potential": {"lattice_angstrom": [[9.228, 5.328, 0.0], [-9.228, 5.328, 0.0], [0.0, 0.0, 44.257]], "sites_fractional": [["Si", 0.001, 0.4984, 0.6197], ["Si", 0.1671, 0.8346, 0.6198], ["Si", 0.0045, 0.003, 0.6179], ["Si", 0.1694, 0.3328, 0.6183], ["Si", 0.3337, 0.6701, 0.6196], ["Si", 0.3433, 0.1687, 0.625], ["Si", 0.5066, 0.5047, 0.619], ["Si", 0.67, 0.8356, 0.6159], ["Si", 0.5066, 0.0021, 0.6198], ["Si", 0.6756, 0.3373, 0.6209], ["Si", 0.8381, 0.6711, 0.6171], ["Si", 0.8379, 0.1662, 0.6178], ["C", 0.1662, 0.6662, 0.6055], ["C", 0.3376, 0.0025, 0.6072], ["C", 0.1762, 0.1683, 0.6058], ["C", 0.3368, 0.5024, 0.6063], ["C", 0.501, 0.8338, 0.6046], ["C", 0.5052, 0.3345, 0.6078], ["C", 0.6702, 0.6677, 0.603], ["C", 0.837, 0.0015, 0.6033], ["C", 0.6721, 0.1705, 0.6054], ["C", 0.8374, 0.5028, 0.6052], ["C", 0.0028, 0.8365, 0.6043], ["C", 0.0032, 0.3348, 0.6044], ["Si", 0.1663, 0.6664, 0.5626], ["Si", 0.3339, 0.0013, 0.5635], ["Si", 0.1695, 0.1668, 0.5629], ["Si", 0.3339, 0.5005, 0.5627], ["Si", 0.4994, 0.8333, 0.5621], ["Si", 0.5003, 0.3326, 0.5635], ["Si", 0.6671, 0.6665, 0.5613], ["Si", 0.8341, 0.0005, 0.5614], ["Si", 0.6675, 0.1676, 0.5625], ["Si", 0.8338, 0.5, 0.5623], ["Si", 0.0004, 0.8341, 0.5619], ["Si", 0.0004, 0.3337, 0.562], ["C", 0.1667, 0.5, 0.5482], ["C", 0.3333, 0.8333, 0.5482], ["C", 0.1667, 1.0, 0.5482], ["C", 0.3333, 0.3333, 0.5482], ["C", 0.5, 0.6667, 0.5482], ["C", 0.5, 0.1667, 0.5482], ["C", 0.6667, 0.5, 0.5482], ["C", 0.8333, 0.8333, 0.5482], ["C", 0.6667, 1.0, 0.5482], ["C", 0.8333, 0.3333, 0.5482], ["C", 0.0, 0.6667, 0.5482], ["C", 0.0, 0.1667, 0.5482], ["Si", 0.1667, 0.5, 0.5054], ["Si", 0.3333, 0.8333, 0.5054], ["Si", 0.1667, 1.0, 0.5054], ["Si", 0.3333, 0.3333, 0.5054], ["Si", 0.5, 0.6667, 0.5054], ["Si", 0.5, 0.1667, 0.5054], ["Si", 0.6667, 0.5, 0.5054], ["Si", 0.8333, 0.8333, 0.5054], ["Si", 0.6667, 1.0, 0.5054], ["Si", 0.8333, 0.3333, 0.5054], ["Si", 0.0, 0.6667, 0.5054], ["Si", 0.0, 0.1667, 0.5054], ["C", 0.1667, 0.6667, 0.4912], ["C", 0.3333, 0.0, 0.4912], ["C", 0.1667, 0.1667, 0.4912], ["C", 0.3333, 0.5, 0.4912], ["C", 0.5, 0.8333, 0.4912], ["C", 0.5, 0.3333, 0.4912], ["C", 0.6667, 0.6667, 0.4912], ["C", 0.8333, 0.0, 0.4912], ["C", 0.6667, 0.1667, 0.4912], ["C", 0.8333, 0.5, 0.4912], ["C", 0.0, 0.8333, 0.4912], ["C", 0.0, 0.3333, 0.4912], ["Si", 0.1667, 0.6667, 0.4485], ["Si", 0.3333, 0.0, 0.4485], ["Si", 0.1667, 0.1667, 0.4485], ["Si", 0.3333, 0.5, 0.4485], ["Si", 0.5, 0.8333, 0.4485], ["Si", 0.5, 0.3333, 0.4485], ["Si", 0.6667, 0.6667, 0.4485], ["Si", 0.8333, 0.0, 0.4485], ["Si", 0.6667, 0.1667, 0.4485], ["Si", 0.8333, 0.5, 0.4485], ["Si", 0.0, 0.8333, 0.4485], ["Si", 0.0, 0.3333, 0.4485], ["C", 1.0, 0.5, 0.4344], ["C", 0.1667, 0.8333, 0.4344], ["C", 0.0, 0.0, 0.4344], ["C", 0.1667, 0.3333, 0.4344], ["C", 0.3333, 0.6667, 0.4344], ["C", 0.3333, 0.1667, 0.4344], ["C", 0.5, 0.5, 0.4344], ["C", 0.6667, 0.8333, 0.4344], ["C", 0.5, 1.0, 0.4344], ["C", 0.6667, 0.3333, 0.4344], ["C", 0.8333, 0.6667, 0.4344], ["C", 0.8333, 0.1667, 0.4344], ["Si", 1.0, 0.5, 0.3916], ["Si", 0.1667, 0.8333, 0.3916], ["Si", 0.0, 0.0, 0.3916], ["Si", 0.1667, 0.3333, 0.3916], ["Si", 0.3333, 0.6667, 0.3916], ["Si", 0.3333, 0.1667, 0.3916], ["Si", 0.5, 0.5, 0.3916], ["Si", 0.6667, 0.8333, 0.3916], ["Si", 0.5, 1.0, 0.3916], ["Si", 0.6667, 0.3333, 0.3916], ["Si", 0.8333, 0.6667, 0.3916], ["Si", 0.8333, 0.1667, 0.3916], ["C", 0.1667, 0.6667, 0.3774], ["C", 0.3333, 0.0, 0.3774], ["C", 0.1667, 0.1667, 0.3774], ["C", 0.3333, 0.5, 0.3774], ["C", 0.5, 0.8333, 0.3774], ["C", 0.5, 0.3333, 0.3774], ["C", 0.6667, 0.6667, 0.3774], ["C", 0.8333, 0.0, 0.3774], ["C", 0.6667, 0.1667, 0.3774], ["C", 0.8333, 0.5, 0.3774], ["C", 0.0, 0.8333, 0.3774], ["C", 0.0, 0.3333, 0.3774], ["H", 0.1667, 0.6667, 0.3532], ["H", 0.3333, 0.0, 0.3532], ["H", 0.1667, 0.1667, 0.3532], ["H", 0.3333, 0.5, 0.3532], ["H", 0.5, 0.8333, 0.3532], ["H", 0.5, 0.3333, 0.3532], ["H", 0.6667, 0.6667, 0.3532], ["H", 0.8333, 0.0, 0.3532], ["H", 0.6667, 0.1667, 0.3532], ["H", 0.8333, 0.5, 0.3532], ["H", 0.0, 0.8333, 0.3532], ["H", 0.0, 0.3333, 0.3532], ["Si", 0.9964, 0.4986, 0.0003], ["Si", 0.1606, 0.8332, 0.001], ["Si", 0.9958, 0.9983, 1.0], ["Si", 0.1609, 0.3343, 0.0002], ["Si", 0.3302, 0.6689, 0.0011], ["Si", 0.3283, 0.1673, 0.0001], ["Si", 0.496, 0.5014, 0.9995], ["Si", 0.6604, 0.8363, 0.9999], ["Si", 0.4954, 0.0014, 0.0018], ["Si", 0.658, 0.3338, 0.9968], ["Si", 0.8318, 0.6693, 0.0], ["Si", 0.8332, 0.1718, 0.9994], ["C", 0.1625, 0.6668, 0.0141], ["C", 0.3287, 1.0, 0.0146], ["C", 0.1616, 0.1668, 0.0137], ["C", 0.3296, 0.501, 0.0137], ["C", 0.4965, 0.8352, 0.0157], ["C", 0.4962, 0.3344, 0.0139], ["C", 0.6648, 0.67, 0.0132], ["C", 0.83, 0.0019, 0.0129], ["C", 0.664, 0.1699, 0.0127], ["C", 0.8277, 0.4994, 0.0125], ["C", 0.9957, 0.8335, 0.0155], ["C", 0.9966, 0.3342, 0.0157], ["Si", 0.1659, 0.6665, 0.057], ["Si", 0.3325, 0.9999, 0.0572], ["Si", 0.1657, 0.1667, 0.0567], ["Si", 0.3326, 0.4999, 0.0567], ["Si", 0.4996, 0.8336, 0.0576], ["Si", 0.4998, 0.3336, 0.0565], ["Si", 0.6666, 0.6674, 0.0565], ["Si", 0.8329, 0.0005, 0.0565], ["Si", 0.6666, 0.168, 0.0563], ["Si", 0.8318, 0.4994, 0.0562], ["Si", 0.9991, 0.8332, 0.0575], ["Si", 0.9994, 0.3333, 0.0574], ["C", 0.1667, 0.5, 0.071], ["C", 0.3333, 0.8333, 0.071], ["C", 0.1667, 1.0, 0.071], ["C", 0.3333, 0.3333, 0.071], ["C", 0.5, 0.6667, 0.071], ["C", 0.5, 0.1667, 0.071], ["C", 0.6667, 0.5, 0.071], ["C", 0.8333, 0.8333, 0.071], ["C", 0.6667, 1.0, 0.071], ["C", 0.8333, 0.3333, 0.071], ["C", 0.0, 0.6667, 0.071], ["C", 0.0, 0.1667, 0.071], ["Si", 0.1667, 0.5, 0.1138], ["Si", 0.3333, 0.8333, 0.1138], ["Si", 0.1667, 1.0, 0.1138], ["Si", 0.3333, 0.3333, 0.1138], ["Si", 0.5, 0.6667, 0.1138], ["Si", 0.5, 0.1667, 0.1138], ["Si", 0.6667, 0.5, 0.1138], ["Si", 0.8333, 0.8333, 0.1138], ["Si", 0.6667, 1.0, 0.1138], ["Si", 0.8333, 0.3333, 0.1138], ["Si", 0.0, 0.6667, 0.1138], ["Si", 0.0, 0.1667, 0.1138], ["C", 0.1667, 0.6667, 0.128], ["C", 0.3333, 0.0, 0.128], ["C", 0.1667, 0.1667, 0.128], ["C", 0.3333, 0.5, 0.128], ["C", 0.5, 0.8333, 0.128], ["C", 0.5, 0.3333, 0.128], ["C", 0.6667, 0.6667, 0.128], ["C", 0.8333, 0.0, 0.128], ["C", 0.6667, 0.1667, 0.128], ["C", 0.8333, 0.5, 0.128], ["C", 0.0, 0.8333, 0.128], ["C", 0.0, 0.3333, 0.128], ["Si", 0.1667, 0.6667, 0.1707], ["Si", 0.3333, 0.0, 0.1707], ["Si", 0.1667, 0.1667, 0.1707], ["Si", 0.3333, 0.5, 0.1707], ["Si", 0.5, 0.8333, 0.1707], ["Si", 0.5, 0.3333, 0.1707], ["Si", 0.6667, 0.6667, 0.1707], ["Si", 0.8333, 0.0, 0.1707], ["Si", 0.6667, 0.1667, 0.1707], ["Si", 0.8333, 0.5, 0.1707], ["Si", 0.0, 0.8333, 0.1707], ["Si", 0.0, 0.3333, 0.1707], ["C", 1.0, 0.5, 0.1848], ["C", 0.1667, 0.8333, 0.1848], ["C", 0.0, 0.0, 0.1848], ["C", 0.1667, 0.3333, 0.1848], ["C", 0.3333, 0.6667, 0.1848], ["C", 0.3333, 0.1667, 0.1848], ["C", 0.5, 0.5, 0.1848], ["C", 0.6667, 0.8333, 0.1848], ["C", 0.5, 1.0, 0.1848], ["C", 0.6667, 0.3333, 0.1848], ["C", 0.8333, 0.6667, 0.1848], ["C", 0.8333, 0.1667, 0.1848], ["Si", 1.0, 0.5, 0.2276], ["Si", 0.1667, 0.8333, 0.2276], ["Si", 0.0, 0.0, 0.2276], ["Si", 0.1667, 0.3333, 0.2276], ["Si", 0.3333, 0.6667, 0.2276], ["Si", 0.3333, 0.1667, 0.2276], ["Si", 0.5, 0.5, 0.2276], ["Si", 0.6667, 0.8333, 0.2276], ["Si", 0.5, 1.0, 0.2276], ["Si", 0.6667, 0.3333, 0.2276], ["Si", 0.8333, 0.6667, 0.2276], ["Si", 0.8333, 0.1667, 0.2276], ["C", 0.1667, 0.6667, 0.2418], ["C", 0.3333, 0.0, 0.2418], ["C", 0.1667, 0.1667, 0.2418], ["C", 0.3333, 0.5, 0.2418], ["C", 0.5, 0.8333, 0.2418], ["C", 0.5, 0.3333, 0.2418], ["C", 0.6667, 0.6667, 0.2418], ["C", 0.8333, 0.0, 0.2418], ["C", 0.6667, 0.1667, 0.2418], ["C", 0.8333, 0.5, 0.2418], ["C", 0.0, 0.8333, 0.2418], ["C", 0.0, 0.3333, 0.2418], ["H", 0.1667, 0.6667, 0.266], ["H", 0.3333, 0.0, 0.266], ["H", 0.1667, 0.1667, 0.266], ["H", 0.3333, 0.5, 0.266], ["H", 0.5, 0.8333, 0.266], ["H", 0.5, 0.3333, 0.266], ["H", 0.6667, 0.6667, 0.266], ["H", 0.8333, 0.0, 0.266], ["H", 0.6667, 0.1667, 0.266], ["H", 0.8333, 0.5, 0.266], ["H", 0.0, 0.8333, 0.266], ["H", 0.0, 0.3333, 0.266], ["Si", 0.3995, 0.5545, 0.8529], ["O", 0.2673, 0.5399, 0.7077], ["O", 0.7012, 0.3455, 0.6582], ["O", 0.0174, 0.1764, 0.7036], ["Si", 0.4869, 0.8433, 0.8801], ["O", 0.5361, 0.5355, 0.6558], ["O", 0.0028, 0.8651, 0.7179], ["O", 0.3205, 0.4558, 0.7617], ["Si", 0.0, 0.3396, 0.9485], ["Si", 0.3188, 0.6957, 0.692], ["Si", 0.4412, 0.9978, 0.8274], ["O", 0.1865, 0.935, 0.7632], ["O", 0.4997, 0.3409, 0.7158], ["Sc", 0.326, 0.8666, 0.7504], ["Sc", 0.1068, 0.8611, 0.8094], ["O", 0.0374, 0.4599, 0.8462], ["O", 0.5218, 0.9033, 0.7665], ["O", 0.571, 0.6224, 0.8544], ["Si", 0.6806, 0.6832, 0.6665], ["O", 0.6585, 0.3677, 0.8356], ["O", 0.858, 0.1603, 0.6549], ["O", 0.3464, 0.695, 0.9642], ["O", 0.1391, 0.6868, 0.8984], ["O", 0.6852, 0.6649, 0.9074], ["Sc", 0.0257, 0.738, 0.691], ["O", 0.0118, 0.356, 0.913], ["O", 0.3247, 0.534, 0.8201], ["O", 0.1372, 0.877, 0.8592], ["O", 0.6489, 0.8722, 0.8774], ["O", 0.4886, 0.9881, 0.9638], ["O", 0.0235, 0.8496, 0.9127], ["O", 0.048, 0.3921, 0.7473], ["Si", 0.1626, 0.8455, 0.8947], ["O", 0.693, 0.7139, 0.7015], ["O", 0.0032, 0.021, 0.6548], ["O", 0.5532, 0.682, 0.7456], ["O", 0.5295, 0.0079, 0.6555], ["O", 0.5028, 0.511, 0.9632], ["O", 0.4027, 0.3465, 0.8471], ["Si", 0.6237, 0.7994, 0.7194], ["Si", 0.6647, 0.0436, 0.7811], ["Sc", 0.9119, 0.1652, 0.7387], ["Sc", 0.5235, 0.4568, 0.753], ["O", 0.3051, 0.9799, 0.9089], ["O", 0.2249, 0.7604, 0.7081], ["O", 0.9976, 0.4806, 0.9636], ["Si", 0.3389, 0.306, 0.8822], ["O", 0.2389, 0.1176, 0.7169], ["O", 0.3685, 0.6836, 0.8673], ["O", 0.9034, 0.669, 0.8147], ["Si", 0.9986, 0.8343, 0.9488], ["O", 0.4037, 0.126, 0.8288], ["O", 0.3074, 0.4455, 0.8819], ["Sc", 0.4576, 0.6738, 0.7845], ["O", 0.3222, 0.6752, 0.6562], ["O", 0.8494, 0.8287, 0.861], ["O", 0.9822, 0.4832, 0.6573], ["Si", 0.4861, 0.839, 0.9507], ["O", 0.6773, 0.8234, 0.6527], ["Sc", 0.0958, 0.4102, 0.8045], ["Si", 0.0084, 0.1667, 0.6686], ["O", 0.7605, 0.554, 0.7629], ["O", 0.3234, 0.157, 0.9639], ["O", 0.1357, 0.8283, 0.9642], ["O", 0.4603, 0.9571, 0.8618], ["O", 0.0084, 0.2069, 0.8019], ["O", 0.1444, 0.8269, 0.6554], ["Si", 0.114, 0.998, 0.7382], ["O", 0.6337, 0.8443, 0.963], ["O", 0.8487, 0.6847, 0.9617], ["O", 0.1875, 0.1647, 0.8864], ["O", 0.6045, 0.0615, 0.8133], ["O", 0.9883, 0.9704, 0.9631], ["Si", 0.2212, 0.5045, 0.7428], ["O", 0.9085, 0.8508, 0.7819], ["O", 0.7889, 0.997, 0.7837], ["O", 0.0445, 0.0841, 0.7574], ["Sc", 0.6248, 0.4989, 0.9334], ["O", 0.483, 0.3344, 0.7887], ["Si", 0.3959, 0.1824, 0.7008], ["O", 0.8839, 0.5289, 0.7064], ["Sc", 0.1386, 0.5134, 0.8857], ["O", 0.8024, 0.2671, 0.7042], ["O", 0.4652, 0.8485, 0.9158], ["O", 0.3109, 0.8689, 0.8079], ["Sc", 0.6204, 0.0591, 0.6945], ["O", 0.8548, 0.1955, 0.9625], ["Sc", 0.0393, 0.9953, 0.8646], ["Si", 0.9607, 0.0352, 0.7918], ["O", 0.1478, 0.3125, 0.6548], ["O", 0.0631, 0.0217, 0.8192], ["Sc", 0.842, 0.4148, 0.7508], ["O", 0.7367, 0.1894, 0.7604], ["O", 0.6388, 0.3316, 0.9595], ["O", 0.4879, 0.8097, 0.7026], ["O", 0.3667, 0.1787, 0.6626], ["Sc", 0.8661, 0.4773, 0.8304], ["Si", 0.8422, 0.4019, 0.6812], ["Si", 0.7922, 0.68, 0.789], ["O", 0.1404, 0.3355, 0.9635], ["Sc", 0.4371, 0.1412, 0.9331], ["O", 0.2614, 0.6546, 0.7623], ["Si", 0.4954, 0.3014, 0.8234], ["Si", 0.6953, 0.7462, 0.8762], ["O", 0.4637, 0.3227, 0.9065], ["O", 0.4555, 0.0723, 0.7123], ["O", 0.7326, 0.9729, 0.7203], ["O", 0.6321, 0.652, 0.7966], ["O", 0.8266, 0.6784, 0.6552], ["O", 0.9286, 0.4436, 0.7917]]}, "structure_after_r2scan": {"lattice_angstrom": [[9.228, 5.328, 0.0], [-9.228, 5.328, 0.0], [0.0, 0.0, 44.257]], "sites_fractional": [["Si", 0.0006, 0.4964, 0.6196], ["Si", 0.168, 0.8328, 0.6197], ["Si", 0.0044, 0.0015, 0.618], ["Si", 0.1694, 0.3312, 0.6183], ["Si", 0.3339, 0.6677, 0.6195], ["Si", 0.3421, 0.1658, 0.6245], ["Si", 0.5064, 0.5027, 0.619], ["Si", 0.6704, 0.8336, 0.6163], ["Si", 0.507, 0.9999, 0.6199], ["Si", 0.6748, 0.335, 0.6206], ["Si", 0.8385, 0.6688, 0.6168], ["Si", 0.838, 0.1646, 0.6178], ["C", 0.1667, 0.6644, 0.6055], ["C", 0.3382, 0.0007, 0.607], ["C", 0.1758, 0.1668, 0.6057], ["C", 0.3368, 0.5006, 0.6063], ["C", 0.5014, 0.8318, 0.6048], ["C", 0.5047, 0.3328, 0.6077], ["C", 0.6705, 0.6662, 0.6031], ["C", 0.8365, 0.9997, 0.6035], ["C", 0.672, 0.1686, 0.6054], ["C", 0.8372, 0.5008, 0.6051], ["C", 0.0034, 0.8352, 0.6044], ["C", 0.0033, 0.3335, 0.6044], ["Si", 0.1663, 0.6659, 0.5627], ["Si", 0.3341, 0.0008, 0.5635], ["Si", 0.1694, 0.1664, 0.5629], ["Si", 0.3338, 0.5001, 0.5627], ["Si", 0.4996, 0.833, 0.5623], ["Si", 0.5003, 0.3323, 0.5635], ["Si", 0.6672, 0.6663, 0.5614], ["Si", 0.8338, 0.0001, 0.5616], ["Si", 0.6676, 0.1672, 0.5626], ["Si", 0.8338, 0.4998, 0.5623], ["Si", 0.0006, 0.834, 0.562], ["Si", 0.0004, 0.3336, 0.5621], ["C", 0.1667, 0.5, 0.5482], ["C", 0.3333, 0.8333, 0.5482], ["C", 0.1667, 1.0, 0.5482], ["C", 0.3333, 0.3333, 0.5482], ["C", 0.5, 0.6667, 0.5482], ["C", 0.5, 0.1667, 0.5482], ["C", 0.6667, 0.5, 0.5482], ["C", 0.8333, 0.8333, 0.5482], ["C", 0.6667, 1.0, 0.5482], ["C", 0.8333, 0.3333, 0.5482], ["C", 0.0, 0.6667, 0.5482], ["C", 0.0, 0.1667, 0.5482], ["Si", 0.1667, 0.5, 0.5054], ["Si", 0.3333, 0.8333, 0.5054], ["Si", 0.1667, 1.0, 0.5054], ["Si", 0.3333, 0.3333, 0.5054], ["Si", 0.5, 0.6667, 0.5054], ["Si", 0.5, 0.1667, 0.5054], ["Si", 0.6667, 0.5, 0.5054], ["Si", 0.8333, 0.8333, 0.5054], ["Si", 0.6667, 1.0, 0.5054], ["Si", 0.8333, 0.3333, 0.5054], ["Si", 0.0, 0.6667, 0.5054], ["Si", 0.0, 0.1667, 0.5054], ["C", 0.1667, 0.6667, 0.4912], ["C", 0.3333, 0.0, 0.4912], ["C", 0.1667, 0.1667, 0.4912], ["C", 0.3333, 0.5, 0.4912], ["C", 0.5, 0.8333, 0.4912], ["C", 0.5, 0.3333, 0.4912], ["C", 0.6667, 0.6667, 0.4912], ["C", 0.8333, 0.0, 0.4912], ["C", 0.6667, 0.1667, 0.4912], ["C", 0.8333, 0.5, 0.4912], ["C", 0.0, 0.8333, 0.4912], ["C", 0.0, 0.3333, 0.4912], ["Si", 0.1667, 0.6667, 0.4485], ["Si", 0.3333, 0.0, 0.4485], ["Si", 0.1667, 0.1667, 0.4485], ["Si", 0.3333, 0.5, 0.4485], ["Si", 0.5, 0.8333, 0.4485], ["Si", 0.5, 0.3333, 0.4485], ["Si", 0.6667, 0.6667, 0.4485], ["Si", 0.8333, 0.0, 0.4485], ["Si", 0.6667, 0.1667, 0.4485], ["Si", 0.8333, 0.5, 0.4485], ["Si", 0.0, 0.8333, 0.4485], ["Si", 0.0, 0.3333, 0.4485], ["C", 1.0, 0.5, 0.4344], ["C", 0.1667, 0.8333, 0.4344], ["C", 0.0, 0.0, 0.4344], ["C", 0.1667, 0.3333, 0.4344], ["C", 0.3333, 0.6667, 0.4344], ["C", 0.3333, 0.1667, 0.4344], ["C", 0.5, 0.5, 0.4344], ["C", 0.6667, 0.8333, 0.4344], ["C", 0.5, 1.0, 0.4344], ["C", 0.6667, 0.3333, 0.4344], ["C", 0.8333, 0.6667, 0.4344], ["C", 0.8333, 0.1667, 0.4344], ["Si", 1.0, 0.5, 0.3916], ["Si", 0.1667, 0.8333, 0.3916], ["Si", 0.0, 0.0, 0.3916], ["Si", 0.1667, 0.3333, 0.3916], ["Si", 0.3333, 0.6667, 0.3916], ["Si", 0.3333, 0.1667, 0.3916], ["Si", 0.5, 0.5, 0.3916], ["Si", 0.6667, 0.8333, 0.3916], ["Si", 0.5, 1.0, 0.3916], ["Si", 0.6667, 0.3333, 0.3916], ["Si", 0.8333, 0.6667, 0.3916], ["Si", 0.8333, 0.1667, 0.3916], ["C", 0.1667, 0.6667, 0.3774], ["C", 0.3333, 0.0, 0.3774], ["C", 0.1667, 0.1667, 0.3774], ["C", 0.3333, 0.5, 0.3774], ["C", 0.5, 0.8333, 0.3774], ["C", 0.5, 0.3333, 0.3774], ["C", 0.6667, 0.6667, 0.3774], ["C", 0.8333, 0.0, 0.3774], ["C", 0.6667, 0.1667, 0.3774], ["C", 0.8333, 0.5, 0.3774], ["C", 0.0, 0.8333, 0.3774], ["C", 0.0, 0.3333, 0.3774], ["H", 0.1667, 0.6667, 0.3532], ["H", 0.3333, 0.0, 0.3532], ["H", 0.1667, 0.1667, 0.3532], ["H", 0.3333, 0.5, 0.3532], ["H", 0.5, 0.8333, 0.3532], ["H", 0.5, 0.3333, 0.3532], ["H", 0.6667, 0.6667, 0.3532], ["H", 0.8333, 0.0, 0.3532], ["H", 0.6667, 0.1667, 0.3532], ["H", 0.8333, 0.5, 0.3532], ["H", 0.0, 0.8333, 0.3532], ["H", 0.0, 0.3333, 0.3532], ["Si", 0.9962, 0.497, 0.0004], ["Si", 0.1603, 0.8312, 0.0011], ["Si", 0.9958, 0.9966, 0.9998], ["Si", 0.1611, 0.3329, 0.0003], ["Si", 0.3298, 0.6672, 0.0012], ["Si", 0.3279, 0.1655, 0.0001], ["Si", 0.4955, 0.4997, 0.9996], ["Si", 0.6606, 0.8347, 0.9999], ["Si", 0.4953, 0.9997, 0.0018], ["Si", 0.6576, 0.3318, 0.9969], ["Si", 0.8314, 0.6676, 0.0001], ["Si", 0.8331, 0.1697, 0.9996], ["C", 0.1624, 0.6653, 0.0141], ["C", 0.3287, 0.9984, 0.0145], ["C", 0.1614, 0.1655, 0.0135], ["C", 0.3294, 0.4996, 0.0138], ["C", 0.4964, 0.8339, 0.0156], ["C", 0.4956, 0.3329, 0.0139], ["C", 0.6645, 0.6685, 0.0132], ["C", 0.8301, 0.0003, 0.0129], ["C", 0.6639, 0.1681, 0.0127], ["C", 0.8278, 0.4981, 0.0124], ["C", 0.9957, 0.8321, 0.0155], ["C", 0.9966, 0.3329, 0.0157], ["Si", 0.1658, 0.6662, 0.0569], ["Si", 0.3324, 0.9995, 0.057], ["Si", 0.1656, 0.1664, 0.0566], ["Si", 0.3325, 0.4996, 0.0567], ["Si", 0.4995, 0.8334, 0.0575], ["Si", 0.4995, 0.3332, 0.0564], ["Si", 0.6666, 0.6672, 0.0565], ["Si", 0.8329, 0.0001, 0.0564], ["Si", 0.6665, 0.1676, 0.0563], ["Si", 0.8317, 0.4991, 0.0561], ["Si", 0.999, 0.833, 0.0574], ["Si", 0.9994, 0.3331, 0.0573], ["C", 0.1667, 0.5, 0.071], ["C", 0.3333, 0.8333, 0.071], ["C", 0.1667, 1.0, 0.071], ["C", 0.3333, 0.3333, 0.071], ["C", 0.5, 0.6667, 0.071], ["C", 0.5, 0.1667, 0.071], ["C", 0.6667, 0.5, 0.071], ["C", 0.8333, 0.8333, 0.071], ["C", 0.6667, 1.0, 0.071], ["C", 0.8333, 0.3333, 0.071], ["C", 0.0, 0.6667, 0.071], ["C", 0.0, 0.1667, 0.071], ["Si", 0.1667, 0.5, 0.1138], ["Si", 0.3333, 0.8333, 0.1138], ["Si", 0.1667, 1.0, 0.1138], ["Si", 0.3333, 0.3333, 0.1138], ["Si", 0.5, 0.6667, 0.1138], ["Si", 0.5, 0.1667, 0.1138], ["Si", 0.6667, 0.5, 0.1138], ["Si", 0.8333, 0.8333, 0.1138], ["Si", 0.6667, 1.0, 0.1138], ["Si", 0.8333, 0.3333, 0.1138], ["Si", 0.0, 0.6667, 0.1138], ["Si", 0.0, 0.1667, 0.1138], ["C", 0.1667, 0.6667, 0.128], ["C", 0.3333, 0.0, 0.128], ["C", 0.1667, 0.1667, 0.128], ["C", 0.3333, 0.5, 0.128], ["C", 0.5, 0.8333, 0.128], ["C", 0.5, 0.3333, 0.128], ["C", 0.6667, 0.6667, 0.128], ["C", 0.8333, 0.0, 0.128], ["C", 0.6667, 0.1667, 0.128], ["C", 0.8333, 0.5, 0.128], ["C", 0.0, 0.8333, 0.128], ["C", 0.0, 0.3333, 0.128], ["Si", 0.1667, 0.6667, 0.1707], ["Si", 0.3333, 0.0, 0.1707], ["Si", 0.1667, 0.1667, 0.1707], ["Si", 0.3333, 0.5, 0.1707], ["Si", 0.5, 0.8333, 0.1707], ["Si", 0.5, 0.3333, 0.1707], ["Si", 0.6667, 0.6667, 0.1707], ["Si", 0.8333, 0.0, 0.1707], ["Si", 0.6667, 0.1667, 0.1707], ["Si", 0.8333, 0.5, 0.1707], ["Si", 0.0, 0.8333, 0.1707], ["Si", 0.0, 0.3333, 0.1707], ["C", 1.0, 0.5, 0.1848], ["C", 0.1667, 0.8333, 0.1848], ["C", 0.0, 0.0, 0.1848], ["C", 0.1667, 0.3333, 0.1848], ["C", 0.3333, 0.6667, 0.1848], ["C", 0.3333, 0.1667, 0.1848], ["C", 0.5, 0.5, 0.1848], ["C", 0.6667, 0.8333, 0.1848], ["C", 0.5, 1.0, 0.1848], ["C", 0.6667, 0.3333, 0.1848], ["C", 0.8333, 0.6667, 0.1848], ["C", 0.8333, 0.1667, 0.1848], ["Si", 1.0, 0.5, 0.2276], ["Si", 0.1667, 0.8333, 0.2276], ["Si", 0.0, 0.0, 0.2276], ["Si", 0.1667, 0.3333, 0.2276], ["Si", 0.3333, 0.6667, 0.2276], ["Si", 0.3333, 0.1667, 0.2276], ["Si", 0.5, 0.5, 0.2276], ["Si", 0.6667, 0.8333, 0.2276], ["Si", 0.5, 1.0, 0.2276], ["Si", 0.6667, 0.3333, 0.2276], ["Si", 0.8333, 0.6667, 0.2276], ["Si", 0.8333, 0.1667, 0.2276], ["C", 0.1667, 0.6667, 0.2418], ["C", 0.3333, 0.0, 0.2418], ["C", 0.1667, 0.1667, 0.2418], ["C", 0.3333, 0.5, 0.2418], ["C", 0.5, 0.8333, 0.2418], ["C", 0.5, 0.3333, 0.2418], ["C", 0.6667, 0.6667, 0.2418], ["C", 0.8333, 0.0, 0.2418], ["C", 0.6667, 0.1667, 0.2418], ["C", 0.8333, 0.5, 0.2418], ["C", 0.0, 0.8333, 0.2418], ["C", 0.0, 0.3333, 0.2418], ["H", 0.1667, 0.6667, 0.266], ["H", 0.3333, 0.0, 0.266], ["H", 0.1667, 0.1667, 0.266], ["H", 0.3333, 0.5, 0.266], ["H", 0.5, 0.8333, 0.266], ["H", 0.5, 0.3333, 0.266], ["H", 0.6667, 0.6667, 0.266], ["H", 0.8333, 0.0, 0.266], ["H", 0.6667, 0.1667, 0.266], ["H", 0.8333, 0.5, 0.266], ["H", 0.0, 0.8333, 0.266], ["H", 0.0, 0.3333, 0.266], ["Si", 0.3949, 0.5431, 0.8527], ["O", 0.2723, 0.5297, 0.7073], ["O", 0.6993, 0.3418, 0.6579], ["O", 0.0187, 0.173, 0.7038], ["Si", 0.4834, 0.8318, 0.88], ["O", 0.5366, 0.5329, 0.6557], ["O", 0.001, 0.8425, 0.7174], ["O", 0.3191, 0.44, 0.7615], ["Si", 0.9999, 0.3368, 0.9488], ["Si", 0.3225, 0.6862, 0.6921], ["Si", 0.4333, 0.9789, 0.8266], ["O", 0.1824, 0.9176, 0.7633], ["O", 0.4925, 0.328, 0.7151], ["Sc", 0.3212, 0.8473, 0.7517], ["Sc", 0.0998, 0.8452, 0.8097], ["O", 0.0339, 0.4371, 0.8453], ["O", 0.519, 0.8867, 0.7663], ["O", 0.5655, 0.6083, 0.8539], ["Si", 0.6825, 0.679, 0.6665], ["O", 0.6527, 0.3434, 0.8346], ["O", 0.8595, 0.1603, 0.6551], ["O", 0.3469, 0.6929, 0.9643], ["O", 0.1358, 0.6765, 0.8973], ["O", 0.6811, 0.6543, 0.9068], ["Sc", 0.028, 0.7219, 0.6897], ["O", 0.0088, 0.3501, 0.9132], ["O", 0.3217, 0.5213, 0.8199], ["O", 0.1337, 0.8677, 0.859], ["O", 0.6442, 0.8593, 0.876], ["O", 0.4884, 0.9852, 0.9636], ["O", 0.0209, 0.8401, 0.9127], ["O", 0.0493, 0.3824, 0.7463], ["Si", 0.16, 0.8362, 0.8945], ["O", 0.696, 0.7058, 0.7016], ["O", 0.0035, 0.0199, 0.6548], ["O", 0.5531, 0.6684, 0.7456], ["O", 0.5317, 0.0037, 0.6556], ["O", 0.5009, 0.5074, 0.9632], ["O", 0.4011, 0.3276, 0.847], ["Si", 0.6264, 0.789, 0.72], ["Si", 0.6623, 0.0245, 0.7815], ["Sc", 0.9178, 0.1544, 0.7399], ["Sc", 0.5196, 0.4396, 0.7529], ["O", 0.3029, 0.9698, 0.9089], ["O", 0.2268, 0.7476, 0.7084], ["O", 0.998, 0.4781, 0.9636], ["Si", 0.3358, 0.2917, 0.8817], ["O", 0.234, 0.0992, 0.7164], ["O", 0.3644, 0.6701, 0.868], ["O", 0.899, 0.6463, 0.8152], ["Si", 0.9978, 0.8303, 0.9489], ["O", 0.393, 0.1047, 0.8274], ["O", 0.3015, 0.4297, 0.8808], ["Sc", 0.4598, 0.6596, 0.7846], ["O", 0.3225, 0.6695, 0.6563], ["O", 0.8441, 0.8138, 0.8599], ["O", 0.9799, 0.4812, 0.6575], ["Si", 0.4868, 0.836, 0.9508], ["O", 0.6797, 0.82, 0.653], ["Sc", 0.0943, 0.394, 0.8027], ["Si", 0.0093, 0.1652, 0.6687], ["O", 0.7573, 0.5323, 0.7632], ["O", 0.3223, 0.1529, 0.9639], ["O", 0.1347, 0.8244, 0.9642], ["O", 0.4518, 0.9408, 0.8613], ["O", 0.0012, 0.1901, 0.796], ["O", 0.1483, 0.8244, 0.6554], ["Si", 0.1108, 0.9766, 0.7374], ["O", 0.6345, 0.8428, 0.963], ["O", 0.8478, 0.6822, 0.9617], ["O", 0.1835, 0.1512, 0.8861], ["O", 0.5971, 0.0439, 0.813], ["O", 0.989, 0.9677, 0.9629], ["Si", 0.2227, 0.491, 0.7422], ["O", 0.9047, 0.8278, 0.7827], ["O", 0.7764, 0.9665, 0.7871], ["O", 0.033, 0.0544, 0.7562], ["Sc", 0.6195, 0.4902, 0.9337], ["O", 0.4771, 0.3145, 0.7881], ["Si", 0.3914, 0.1697, 0.7], ["O", 0.8809, 0.5179, 0.7067], ["Sc", 0.1351, 0.5014, 0.8848], ["O", 0.7965, 0.2584, 0.7043], ["O", 0.4686, 0.8437, 0.9157], ["O", 0.3037, 0.8484, 0.8072], ["Sc", 0.6199, 0.0477, 0.6947], ["O", 0.8555, 0.1925, 0.9627], ["Sc", 0.0328, 0.9825, 0.8644], ["Si", 0.9518, 0.0117, 0.7909], ["O", 0.148, 0.3108, 0.6549], ["O", 0.0553, 0.0082, 0.819], ["Sc", 0.8404, 0.3983, 0.7498], ["O", 0.7402, 0.1706, 0.7611], ["O", 0.6374, 0.328, 0.9597], ["O", 0.4916, 0.7994, 0.7026], ["O", 0.3627, 0.171, 0.6621], ["Sc", 0.8613, 0.4523, 0.8297], ["Si", 0.8377, 0.3932, 0.681], ["Si", 0.7882, 0.6567, 0.7894], ["O", 0.141, 0.3344, 0.9635], ["Sc", 0.434, 0.1326, 0.9335], ["O", 0.2615, 0.638, 0.7624], ["Si", 0.4892, 0.2805, 0.8228], ["Si", 0.6906, 0.7331, 0.8753], ["O", 0.4599, 0.3128, 0.9066], ["O", 0.4558, 0.0638, 0.7113], ["O", 0.735, 0.962, 0.7217], ["O", 0.6272, 0.6273, 0.7965], ["O", 0.8274, 0.6732, 0.655], ["O", 0.9289, 0.4286, 0.7907]]}, "definitions": "The barrier for holes is the channel's valence edge less the insulator's, and that for electrons is the insulator's conduction edge less the channel's. By our own rule, the glass's valence edge passes over one filled level for every 20 anions, which in oxides usually puts it 0.2 to 0.7 eV under the highest, and with nitrogen can put it further. Its conduction edge passes over up to as many empty levels that are spread over fewer than ten atoms.", "notes_on_the_results": {"known_limit": "Against 12 measured cases on GaN and SiC, ten of this method's conduction edges were within about 0.8 eV, as often high as low. MgO's was about 3 eV too low, and that of an oxide of Al and Ti 1.5 eV too high. So a change in the barrier for electrons between insulators was no better than predicting none. "}, "run_times": ["r²SCAN and HSE06 on the channel's crystal (8 atoms): 8 s on 16 vCPUs (Intel Xeon).", "melt, quench and vibrations of the glass with PET-MAD, 6 runs (112 atoms): 978 to 3,005 s each on 4 vCPUs (AMD EPYC, Intel Xeon).", "r²SCAN relaxation of the glass in the DFT code, 6 runs (112 atoms): 117 to 459 s each on 16 vCPUs (AMD EPYC).", "levels of the glass in the DFT code, once with HSE06 and twice with dielectric-dependent PBE0, 6 runs (112 atoms): 226 to 379 s each on 16 vCPUs (AMD EPYC, Intel Xeon).", "melt and quench of the insulator on the channel with PET-MAD, 10 runs (278 atoms): 694 to 3,382 s each on 16 vCPUs (AMD EPYC, Intel Xeon).", "r²SCAN relaxation of the stack in the DFT code, 10 runs (374 atoms): 132 to 309 s each on 16 vCPUs (AMD EPYC, Intel Xeon)."]}